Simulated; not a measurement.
{"formula": "Zr3VFe8", "space_group": "R3m", "property": "relaxed structure and formation energy", "method": {"name": "r²SCAN", "program": "dft", "known_error": "On magnetic metals in our tests, it missed measured formation enthalpies by 0.08 eV per atom and volumes by 2% on average. Its competing phases and elements may have used any of our builds. Put on one zero, their energies agreed within 0.13 meV per atom in nine of ten, but about one magnetic run in fifty ended in another state."}, "notes": ["A learned potential took the relaxation's first steps, and DFT finished it. No distortion of lower symmetry was looked for, except any that an order of spins or orbitals brings, so the crystal may be unstable against one.", "The hull is built from a list of measured and predicted phases of these elements, in the same method. Most of those were relaxed by a learned potential and then loosely by DFT, which in a few left the potential's cell as it was.", "In our tests the cohesive energies of 22 transition metals missed by 0.4 eV per atom on average, and a compound carries its elements' errors in proportion.", "The states at the Fermi level are averaged over about 0.1 eV.", "A label such as Zr1 counts that element's sites, in the structure's order.", "The formation energy is relative to ω-Zr (lower in r²SCAN than its usual form), bcc V and ferromagnetic bcc Fe.", "Our list of phases has no other structure of this formula, so none was compared.", "r²SCAN puts the magnetic metals Cr, Fe and Co too low in energy beside many of their compounds, so one that has been made can seem unstable, most of all where that element is among its competing phases. In our tests, the formation energies of CoSb, Co₂P, Zr₂Co, HfCo₂, FeGe, FeSi and Cr₃Si lay about 0.1 to 0.2 eV per atom above measured ones, but those of Pt's alloys with Cr or Fe (CrPt₃, FePt, FePt₃ and Fe₃Pt) lay about as far below.", "r²SCAN can give a metal moments that are too large, or that the real one lacks, and can choose the wrong order."], "values": {"formation_energy_eV_per_atom": -0.136, "energy_above_hull_meV_per_atom": 45, "cohesive_energy_eV_per_atom": 5.06, "band_gap_eV": 0.0, "states_at_fermi_level_per_eV_per_atom": 0.82, "unenhanced_sommerfeld_coefficient_mJ_per_K2_per_mol_of_atoms": 1.92, "density_g_per_cm3": 7.42, "volume_Å3_per_atom": 14.39, "magnetic_order": "ferrimagnetic", "kind_of_order_is_decided_in_this_method": true, "net_moment_μB_per_formula_unit": 13.17, "dimensions_of_bonding": 3, "is_polar": true, "nearest_neighbours_Å": {"Fe–Fe": 2.45, "Zr–Fe": 2.84, "V–Fe": 2.87}, "neighbours": {"Zr1": "12 Fe (3 at 2.84, 3 at 2.90 and 6 at 2.93 Å), 3 V at 3.01 Å and 1 Zr at 3.08 Å", "Zr2": "12 Fe (9 at 2.91 and 3 at 2.94 Å) and 4 Zr (3 at 3.07 and 1 at 3.08 Å)", "Zr3": "12 Fe (6 at 2.89, 3 at 2.92 and 3 at 2.98 Å), 1 V at 2.99 Å and 3 Zr at 3.07 Å", "V": "12 Fe (3 at 2.87 and 9 at 2.90 Å) and 4 Zr (1 at 2.99 and 3 at 3.01 Å)", "Fe1": "6 Fe (3 at 2.45 and 3 at 2.47 Å), 3 Zr at 2.90 Å and 3 V at 2.90 Å [icosahedron]", "Fe2": "6 Fe at 2.50 Å and 6 Zr (3 at 2.91 and 3 at 2.92 Å) [icosahedron]", "Fe3": "6 Fe (1 at 2.47, 4 at 2.48 and 1 at 2.50 Å), 1 V at 2.87 Å and 5 Zr (2 at 2.91, 2 at 2.93 and 1 at 2.98 Å) [icosahedron]", "Fe4": "6 Fe at 2.45 to 2.50 Å, 4 Zr (1 at 2.84, 2 at 2.89 and 1 at 2.94 Å) and 2 V at 2.90 Å [icosahedron]"}, "lowest_mixture_of_other_formulas": [{"formula": "ZrFe2", "space_group": "Fd-3m", "share_of_atoms": 0.75, "formation_energy_eV_per_atom": -0.199, "structure_is_from": "the Materials Project"}, {"formula": "VFe2", "space_group": "I4/mmm", "share_of_atoms": 0.25, "formation_energy_eV_per_atom": -0.127, "structure_is_by_analogy": true}], "energy_above_that_mixture_meV_per_atom": 45}, "structure": {"cell": {"a": 4.963, "c": 24.284}, "sites": [["Zr", "3a", 0, 0, 0], ["Zr", "3a", 0, 0, 0.1268], ["Zr", "3a", 0, 0, 0.505], ["V", "3a", 0, 0, 0.6282], ["Fe", "3a", 0, 0, 0.3146], ["Fe", "3a", 0, 0, 0.8152], ["Fe", "9b", 0.1666, 0.8334, 0.3973], ["Fe", "9b", 0.1673, 0.8327, 0.8994]], "relaxed_in": "r²SCAN", "before_relaxation": {"source": "a calculated one, made by putting other elements into a structure from the Materials Project or the Crystallography Open Database and relaxing it with the learned potential PET-OMat", "space_group": "R3m", "cell": {"a": 4.914, "c": 24.052}, "sites": [["Zr", "3a", 0, 0, 0], ["Zr", "3a", 0, 0, 0.1277], ["Zr", "3a", 0, 0, 0.5069], ["V", "3a", 0, 0, 0.6298], ["Fe", "3a", 0, 0, 0.315], ["Fe", "3a", 0, 0, 0.8156], ["Fe", "9b", 0.1672, 0.8328, 0.3976], ["Fe", "9b", 0.1668, 0.8332, 0.9]]}}, "run_times": {"relaxation_and_ground_state": ["The learned potential PET-OMat, first guess at the structure, which DFT may not use (12 atoms): 14 s on 4 vCPUs (Intel Xeon).", "r²SCAN single point, 19 runs (spin-polarised): from 31 s (12 atoms, 64 k-points) to 7.4 min (12 atoms, 256 k-points, light settings) on 4 vCPUs, summing to 55 min.", "r²SCAN single point, 14 runs (spin-polarised, light settings): from 62 s (12 atoms, 256 k-points) to 7.8 min (24 atoms, 128 k-points) on 16 vCPUs, summing to 48 min.", "r²SCAN single point, 8 runs (spin-polarised, light settings): from 29 s to 3.0 min (both of those: 12 atoms, 256 k-points) on one H100 GPU, summing to 14 min.", "r²SCAN relaxation, 2 runs (12 atoms, 256 k-points, spin-polarised): 7.7 min (5 steps) and 34 min (8 steps) on 4 vCPUs.", "r²SCAN single point, 24 runs: from 11 s (12 atoms, 256 k-points, light settings) to 4.4 min (12 atoms, 256 k-points, spin-polarised, light settings) on 4 vCPUs, summing to 27 min.", "r²SCAN single point, 3 runs (spin-polarised): from 11 s (24 atoms, 128 k-points, light settings) to 21 s (12 atoms, 256 k-points, light settings) on 16 vCPUs, summing to 50 s.", "r²SCAN single point, with its SCF unconverged, 17 runs (spin-polarised, light settings): from 3.7 min to 29 min (both of those: 12 atoms, 256 k-points) on 4 vCPUs, summing to 3.5 h.", "r²SCAN relaxation, 3 runs (12 atoms, 256 k-points, spin-polarised): from 43 s to 5.2 min (both of those: 5 steps) on 4 vCPUs, summing to 7.5 min.", "r²SCAN single point with band energies (12 atoms, 500 k-points, bands at 150 k-points, spin-polarised): 47 s on 16 vCPUs (AMD EPYC).", "Together these used 36 vCPU-hours and 14 min of an H100."]}}